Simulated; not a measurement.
{"formula": "Y2I2Cl", "space_group": "C2/m", "property": "effective masses", "method": {"name": "r²SCAN+rVV10 without spin–orbit coupling or phonons, as the bare bands' conductivity masses, averaged over each edge's carriers at 300 K", "program": "The DFT code and BoltzTraP2 26.3.1", "known_error": "We have no test on bands as narrow as its holes', whose masses depend strongly on the functional, and whose real carriers often hop as small polarons, while in our tests the electrons' masses of 12 semiconductors were 8% off HSE06's."}, "notes": ["A carrier's mass is the harmonic mean over directions.", "The distance to the next band is the least at one k-point, among the states within 0.1 eV of the edge.", "Values are capped at 50 mₑ. A heavier mass is only rough, and the interpolation's noise can make it far too light.", "Coordinates of k are in the reciprocal axes of the conventional cell."], "caution": "The crystal's structure or ground state is in some doubt; see the notes after the results.", "values": {"electron_mass_mₑ": 1.4, "electron_masses_by_direction_mₑ": {"along b": 0.94, "along c": 0.99, "normal to the bc plane": "over 50"}, "electron_mass_within_layers_mₑ": 1.3, "electron_density_of_states_mass_mₑ": 3.9, "effective_density_of_conduction_states_at_300_K_per_cm3": 1.9e+20, "conduction_bottom_at": "near k = (0, 0.42, 0)", "distance_to_the_next_conduction_band_eV": 0.0, "hole_mass_mₑ": 11, "hole_masses_by_direction_mₑ": {"along b": 7.2, "along a": 9.5, "normal to the ab plane": 30}, "hole_mass_within_layers_mₑ": 12, "hole_density_of_states_mass_mₑ": 11, "effective_density_of_valence_states_at_300_K_per_cm3": 9.7e+20, "valence_top_at": "zone-boundary point k = (1, 0, −0.5)", "distance_to_the_next_valence_band_eV": 0.21}, "structure": {"cell": {"a": 17.116, "b": 4, "c": 12.001, "beta": 123.98}, "sites": [["Y", "4i", 0.081, 0, 0.4664], ["Y", "4i", 0.3659, 0, 0.2262], ["I", "4i", 0.1448, 0, 0.9866], ["I", "4i", 0.2548, 0, 0.3591], ["Cl", "4i", 0.4568, 0, 0.7141]], "relaxed_in": "r²SCAN+rVV10", "starting_structure": "a calculated one from the Open Quantum Materials Database"}, "ground_state": {"method": "r²SCAN+rVV10", "program": "dft", "energy_above_hull_meV_per_atom": 41, "magnetic_order": "none"}, "notes_on_the_results": {"notes": ["Electrons, whose edge lies at a point near k = (0, 0.42, 0): 0.94 mₑ along b, 0.99 along c and 64 normal to the bc plane, with a harmonic mean of 1.44. Within the layers the mass runs from 0.94 mₑ along b to 1.91 at 11° from the normal to the ab plane, with a harmonic mean of 1.26. Their density-of-states mass, with all bands and valleys, is 3.86 mₑ. At the edge's own wavevector, the next band lies 0.28 eV higher. Among the states within 0.1 eV of the edge, that vertical distance falls to zero.", "The remaining notes are on the crystal's structure and ground state.", "At its size, the gap in r²SCAN+rVV10 is typically 20 to 40% too narrow, by our tests, and can be under half the real one."]}, "run_times": {"this_property": ["r²SCAN+rVV10 single point with band energies, 6 runs (10 atoms, 81 k-points): from 13 s (bands at 51 k-points) to 33 s (bands at 320 k-points) on 16 vCPUs (Intel Xeon), summing to 2.4 min.", "BoltzTraP2, band interpolation and Boltzmann transport (10 atoms, 5 bands, 745 irreducible k-points): 24 s on 4 vCPUs (Intel Xeon).", "Together these used 40 vCPU-minutes."]}}